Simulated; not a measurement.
{"material": "amorphous Zr₀.₉La₀.₁O₁.₉₅ on GaN", "family": "amorphous insulators on GaN and silicon carbide", "design": {"channel": "GaN", "host": "Zr", "guest": "La", "share": 0.1, "nitrogen": 0}, "what": "one cell of amorphous Zr₀.₉La₀.₁O₁.₉₅", "formula": "La4Zr31O68", "method": "Quenched from the melt with the learned potential PET-MAD, which also gave the vibrations, and relaxed with its cell in r²SCAN (our DFT code). The gap with vibrations is from one snapshot, so its difference from the gap at rest is noisy. A gap is at Γ. It passes over one filled level for every 20 anions, and up to as many empty ones that are spread over fewer than ten atoms. The optical permittivity is from r²SCAN in VASP.", "check_against_measurements": {"summary": "Barriers for holes were compared with 18 photoemission values from three groups, mostly of simple oxides on GaN. A change of insulator within one group's values was 0.63 eV off, against 1.03 eV for predicting no change, but among the metal oxides alone it was hardly better than predicting no change. Barriers for electrons failed the same check (1.6 eV off, no better than no change), and oxynitrides, the interface's own dipole and the other properties are unchecked.", "properties": {"barrier for holes": {"bar": "missed, with an error in a change of 0.63 eV, where 0.5 was allowed and predicting no change gives 1.03", "least_change_taken_as_resolved": "0.65 eV"}}, "failed": {"barrier for electrons": "an error in a change of 1.63 eV, against a bar of 0.50 and 1.60 for predicting no change"}}, "known_limit": "Against 12 measured cases on GaN and SiC, ten of this method's conduction edges were within about 0.8 eV, as often high as low. MgO's was about 3 eV too low, and that of an oxide of Al and Ti 1.5 eV too high. So a change in the barrier for electrons between insulators was no better than predicting none.", "caveats": ["By our own rule, a cell is partly crystallised if its cations' strongest Bragg peak is over half a perfect crystal's. Glassy ones have 0.15 to 0.4 of it, and some lie between.", "The hybrid's gaps of these glasses can miss those of real films by about 2 eV either way. Silica's is 9.9 eV against a measured 8.9 (Afanas'ev and Stesmans, 2000), and MgO's barriers on GaN are 2.3 eV for holes and 0.1 for electrons, against a measured 1.2 and 2.8 (Supardan and colleagues, 2019)."], "quench_ps": 14.4, "partly_crystallised": false, "density_g_cm3": 5.363, "optical_permittivity_zz": 4.538, "gap_ev": {"r2scan": 4.022, "hse06": 5.098, "dielectric_dependent_pbe0": 5.583, "dielectric_dependent_pbe0_with_vibrations": 5.286}, "cations": {"La": {"anions_around": 7.25, "median_bond_angstrom": 2.494}, "Zr": {"anions_around": 6.355, "median_bond_angstrom": 2.127}}, "largest_force_left_ev_angstrom": 0.034, "structure_from_learned_potential": {"lattice_angstrom": [[11.139, 0.0, 0.0], [0.0, 11.139, 0.0], [0.0, 0.0, 11.139]], "sites_fractional": [["La", 0.9143, 0.54, 0.7715], ["Zr", 0.1542, 0.6668, 0.6572], ["O", 0.7505, 0.2543, 0.0161], ["O", 0.7825, 0.8853, 0.7796], ["O", 0.1339, 0.5814, 0.8239], ["O", 0.5464, 0.7258, 0.5073], ["O", 0.3417, 0.076, 0.6187], ["Zr", 0.9266, 0.9391, 0.1982], ["O", 0.9595, 0.2999, 0.5204], ["O", 0.9767, 0.4954, 0.3307], ["La", 0.594, 0.4622, 0.2691], ["O", 0.4608, 0.154, 0.4223], ["Zr", 0.3992, 0.6853, 0.1772], ["O", 0.1275, 0.4172, 0.1559], ["Zr", 0.571, 0.2239, 0.9686], ["Zr", 0.282, 0.9532, 0.1649], ["Zr", 0.1926, 0.9738, 0.6673], ["O", 0.776, 0.7896, 0.5514], ["O", 0.9844, 0.6233, 0.0887], ["O", 0.5659, 0.4014, 0.8685], ["Zr", 0.8984, 0.8949, 0.6393], ["O", 0.4618, 0.8913, 0.8078], ["Zr", 0.0781, 0.0019, 0.9379], ["O", 0.7914, 0.4968, 0.6102], ["O", 0.4436, 0.9856, 0.2488], ["Zr", 0.6004, 0.9153, 0.1755], ["O", 0.4739, 0.6341, 0.8557], ["O", 0.5057, 0.5577, 0.1034], ["O", 0.767, 0.016, 0.1272], ["O", 0.556, 0.0828, 0.0809], ["O", 0.2486, 0.34, 0.4992], ["La", 0.6164, 0.7747, 0.7047], ["O", 0.0852, 0.02, 0.1432], ["Zr", 0.3421, 0.7915, 0.9055], ["O", 0.9511, 0.268, 0.1294], ["Zr", 0.3758, 0.6939, 0.4807], ["Zr", 0.9794, 0.1269, 0.4647], ["O", 0.7905, 0.3693, 0.2666], ["O", 0.2762, 0.8405, 0.5471], ["O", 0.7188, 0.3041, 0.4891], ["O", 0.6392, 0.0872, 0.8553], ["Zr", 0.611, 0.5482, 0.9598], ["Zr", 0.4898, 0.061, 0.7264], ["O", 0.3094, 0.2707, 0.28], ["O", 0.4257, 0.1935, 0.8577], ["O", 0.5531, 0.7475, 0.2587], ["Zr", 0.7834, 0.1953, 0.1902], ["O", 0.0653, 0.2833, 0.7903], ["O", 0.4262, 0.8391, 0.0748], ["O", 0.3027, 0.1263, 0.1102], ["O", 0.7485, 0.541, 0.0991], ["O", 0.6634, 0.9406, 0.3582], ["Zr", 0.1481, 0.222, 0.171], ["O", 0.9895, 0.7333, 0.6656], ["Zr", 0.8266, 0.7129, 0.0556], ["Zr", 0.1529, 0.5262, 0.9948], ["O", 0.6428, 0.1748, 0.2998], ["O", 0.9068, 0.0841, 0.9265], ["O", 0.2733, 0.7868, 0.2712], ["Zr", 0.4616, 0.1705, 0.2297], ["O", 0.3864, 0.5752, 0.3372], ["O", 0.067, 0.5032, 0.6085], ["Zr", 0.6962, 0.7589, 0.3927], ["O", 0.8951, 0.0908, 0.3031], ["O", 0.2146, 0.8892, 0.0002], ["O", 0.2835, 0.3532, 0.7251], ["O", 0.0992, 0.2109, 0.3431], ["O", 0.2249, 0.8067, 0.768], ["Zr", 0.9255, 0.2665, 0.9243], ["Zr", 0.6427, 0.0986, 0.4793], ["Zr", 0.2809, 0.1673, 0.4474], ["O", 0.7884, 0.7889, 0.2159], ["O", 0.0274, 0.9597, 0.7634], ["O", 0.9947, 0.8327, 0.3195], ["O", 0.8147, 0.3394, 0.7915], ["O", 0.9759, 0.4386, 0.9639], ["O", 0.0502, 0.9446, 0.5295], ["O", 0.9271, 0.8685, 0.0174], ["O", 0.1765, 0.6624, 0.461], ["O", 0.28, 0.6517, 0.0339], ["O", 0.5839, 0.9673, 0.6018], ["Zr", 0.1159, 0.3321, 0.6264], ["Zr", 0.9258, 0.4556, 0.1593], ["La", 0.1853, 0.4703, 0.357], ["Zr", 0.2476, 0.2427, 0.8701], ["O", 0.537, 0.4585, 0.6389], ["O", 0.2743, 0.3991, 0.9582], ["O", 0.828, 0.0563, 0.5473], ["O", 0.2209, 0.0591, 0.8286], ["O", 0.672, 0.8323, 0.012], ["O", 0.5892, 0.1931, 0.6407], ["Zr", 0.7574, 0.9782, 0.9338], ["Zr", 0.4123, 0.4775, 0.7542], ["O", 0.1325, 0.1446, 0.5761], ["O", 0.2233, 0.0075, 0.3492], ["Zr", 0.843, 0.438, 0.4462], ["O", 0.5295, 0.3117, 0.1269], ["Zr", 0.681, 0.3498, 0.6619], ["Zr", 0.1493, 0.8436, 0.4004], ["O", 0.3406, 0.6045, 0.6347], ["O", 0.7285, 0.5753, 0.3798], ["O", 0.1081, 0.1893, 0.985], ["O", 0.7493, 0.6396, 0.8813]]}, "structure_after_r2scan": {"lattice_angstrom": [[10.976, 0.099, -0.139], [0.099, 11.211, 0.191], [-0.139, 0.191, 11.256]], "sites_fractional": [["La", 0.9094, 0.5432, 0.7705], ["Zr", 0.1548, 0.6641, 0.6569], ["O", 0.7485, 0.2559, 0.0136], ["O", 0.7803, 0.8914, 0.7777], ["O", 0.1378, 0.5756, 0.8191], ["O", 0.5507, 0.7175, 0.5121], ["O", 0.3414, 0.0745, 0.6193], ["Zr", 0.9257, 0.9381, 0.1974], ["O", 0.9448, 0.2936, 0.5171], ["O", 0.9829, 0.4954, 0.3217], ["La", 0.5928, 0.4448, 0.2895], ["O", 0.4587, 0.1398, 0.4202], ["Zr", 0.4023, 0.6848, 0.1837], ["O", 0.1343, 0.4128, 0.1488], ["Zr", 0.5667, 0.2281, 0.9715], ["Zr", 0.2832, 0.9516, 0.1645], ["Zr", 0.1944, 0.9709, 0.6698], ["O", 0.7763, 0.7891, 0.5556], ["O", 0.9932, 0.6225, 0.0806], ["O", 0.5502, 0.4096, 0.8983], ["Zr", 0.8985, 0.8942, 0.6405], ["O", 0.4626, 0.9006, 0.8115], ["Zr", 0.0785, 0.005, 0.936], ["O", 0.7949, 0.5007, 0.6073], ["O", 0.4468, 0.9808, 0.2482], ["Zr", 0.6031, 0.9116, 0.169], ["O", 0.4699, 0.6415, 0.8631], ["O", 0.5125, 0.5599, 0.1178], ["O", 0.7678, 0.0199, 0.121], ["O", 0.5514, 0.0836, 0.0828], ["O", 0.2437, 0.3367, 0.4965], ["La", 0.6148, 0.7734, 0.711], ["O", 0.0864, 0.0176, 0.1416], ["Zr", 0.3481, 0.7952, 0.9077], ["O", 0.9513, 0.2666, 0.1259], ["Zr", 0.3772, 0.6834, 0.4903], ["Zr", 0.9774, 0.1244, 0.461], ["O", 0.7974, 0.3666, 0.2631], ["O", 0.2759, 0.8315, 0.5532], ["O", 0.6935, 0.3535, 0.4688], ["O", 0.6377, 0.0958, 0.858], ["Zr", 0.6087, 0.5545, 0.9705], ["Zr", 0.4962, 0.0689, 0.7258], ["O", 0.3099, 0.2699, 0.2813], ["O", 0.4256, 0.2021, 0.8485], ["O", 0.5535, 0.752, 0.2643], ["Zr", 0.7803, 0.1983, 0.1904], ["O", 0.0596, 0.2852, 0.7851], ["O", 0.4302, 0.8378, 0.0783], ["O", 0.3024, 0.1281, 0.1132], ["O", 0.7601, 0.5452, 0.0964], ["O", 0.6698, 0.9349, 0.3548], ["Zr", 0.1455, 0.2197, 0.1713], ["O", 0.9897, 0.7329, 0.6705], ["Zr", 0.8309, 0.7154, 0.0528], ["Zr", 0.156, 0.5278, 0.9934], ["O", 0.6469, 0.1716, 0.3076], ["O", 0.9065, 0.089, 0.9162], ["O", 0.2699, 0.7885, 0.2692], ["Zr", 0.4607, 0.1653, 0.2315], ["O", 0.3911, 0.5735, 0.3441], ["O", 0.0578, 0.5028, 0.6002], ["Zr", 0.6962, 0.7551, 0.397], ["O", 0.8967, 0.0877, 0.2984], ["O", 0.2183, 0.8932, 0.9996], ["O", 0.2745, 0.3543, 0.72], ["O", 0.0975, 0.2104, 0.3426], ["O", 0.2266, 0.8029, 0.7706], ["Zr", 0.9208, 0.2698, 0.9226], ["Zr", 0.638, 0.0745, 0.475], ["Zr", 0.2778, 0.1647, 0.4475], ["O", 0.79, 0.791, 0.2084], ["O", 0.0289, 0.9578, 0.7635], ["O", 0.9918, 0.8353, 0.328], ["O", 0.8064, 0.3428, 0.7896], ["O", 0.9768, 0.4389, 0.9598], ["O", 0.0522, 0.9438, 0.5314], ["O", 0.9292, 0.8724, 0.0159], ["O", 0.1805, 0.6597, 0.4614], ["O", 0.2804, 0.6513, 0.038], ["O", 0.5758, 0.9596, 0.6037], ["Zr", 0.108, 0.3313, 0.6204], ["Zr", 0.9275, 0.4541, 0.1534], ["La", 0.1923, 0.4692, 0.3497], ["Zr", 0.2411, 0.2435, 0.8655], ["O", 0.5314, 0.4453, 0.6677], ["O", 0.2851, 0.4044, 0.9433], ["O", 0.8256, 0.0526, 0.5404], ["O", 0.2191, 0.0636, 0.826], ["O", 0.6724, 0.8359, 0.0068], ["O", 0.6049, 0.1858, 0.6265], ["Zr", 0.7607, 0.9803, 0.93], ["Zr", 0.3997, 0.4705, 0.7784], ["O", 0.129, 0.1444, 0.575], ["O", 0.225, 0.0072, 0.3516], ["Zr", 0.8509, 0.4507, 0.4449], ["O", 0.5377, 0.3063, 0.136], ["Zr", 0.6808, 0.3516, 0.6476], ["Zr", 0.1533, 0.8447, 0.4021], ["O", 0.3428, 0.5997, 0.6448], ["O", 0.736, 0.5807, 0.3691], ["O", 0.1079, 0.1915, 0.9838], ["O", 0.7462, 0.643, 0.8797]]}, "run_times": ["r²SCAN and HSE06 on the channel's crystal in our DFT code (4 atoms): 11 s on 16 vCPUs (Intel Xeon).", "melt, quench and vibrations of the glass with PET-MAD, 6 runs (103 atoms): 1,222 to 3,414 s each on 4 vCPUs (AMD EPYC, Intel Xeon).", "r²SCAN relaxation of the glass in our DFT code, 6 runs (103 atoms): 112 to 885 s each on 16 vCPUs (AMD EPYC, Intel Xeon).", "levels of the glass in our DFT code, once with HSE06 and twice with dielectric-dependent PBE0, 6 runs (103 atoms): 249 to 346 s each on 16 vCPUs (AMD EPYC, Intel Xeon).", "melt and quench of the insulator on the channel with PET-MAD, 10 runs (283 atoms): 774 to 5,680 s each on 16 vCPUs (AMD EPYC, Intel Xeon).", "r²SCAN relaxation of the stack in our DFT code, 10 runs (373 atoms): 333 to 715 s each on 16 vCPUs (AMD EPYC, Intel Xeon)."]}